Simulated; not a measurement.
{"fragment": "Al(CH3)ClF", "formula": "AlCH3ClF", "face": "Al₃Ti(110)", "about": "Part of a network of reactions for the thermal atomic layer deposition of Al3Ti on itself. The slab was cut from the crystal at rev-vdW-DF2's lattice (a = 3.833, c = 8.610 Å), and is 8.1 Å thick, with its lowest 57% of atoms held and Al outermost. In rev-vdW-DF2 it had the lowest surface energy of 23 endings of 9 low-index faces that aren't polar, each in its smallest cell, at chemical potentials midway between those of the film's equilibria with its two neighbouring solids. In rev-vdW-DF2's tests of this slab with Cl, CO and an adatom, a finer k-mesh than the energies' moved an energy of adsorption by up to 0.03 eV (1.9%), a wider cell (where the site was the same) by 0.007 eV (0.5%), and more held layers by 0.07 eV (4.5%), where the percentages are of those energies' mean size.", "method": "Plane-wave PAW DFT. rev-vdW-DF2 made the structures and vibrations, from starts that learned potentials proposed, and r²SCAN+rVV10, optB88-vdW and RPBE are single points on those structures. optB88-vdW is close kin to rev-vdW-DF2, so their agreement shows little, and RPBE has no dispersion, so it binds large fragments too weakly. A star marks what is adsorbed. Each fragment is alone in its cell on a clean face, where a film that grows is crowded and rough. Energies are electronic, with no zero-point energy unless they say so. The slab is Al66Ti18, with its lowest 48 atoms held, in a cell of 1.40 nm² by 25 Å, with a dipole correction. Its k-mesh is 2×2 shifted for structures and 3×3 shifted for energies, which are extrapolated from a Gaussian smearing of 0.2 eV. Each energy had a search for lower electronic states. rev-vdW-DF2's also tested for a magnet, and the other methods have spin only where it found one. Free molecules and solids were relaxed in rev-vdW-DF2 too, in cells and meshes of their own, and each method has one cutoff for them and the slab. Atoms count as bonded within 1.22 times the sum of their covalent radii plus 0.1 Å, and hollows of different stacking aren't told apart. Wavenumbers are with the slab held still, so by the reduced mass the stretch of a bond to one of its atoms is too low, by up to about half where that atom is much the lighter.", "search": "The learned potential PET-MAD relaxed 112 starts, which were made by docking it at random sites. It then tried 64 changes to the lowest. Another learned potential relaxed 144 more starts. DFT relaxed 5 of the proposed structures.", "known_errors": ["Against 9 binding energies of H, O and small molecules on Ru, Rh and Ir, derived from measurements, the mean absolute error was 0.33 eV (29% of the mean size) in rev-vdW-DF2, 0.49 (43%) in r²SCAN+rVV10, 0.33 (29%) in optB88-vdW and 0.29 (25%) in RPBE. In rev-vdW-DF2, all of them were too strong. RPBE's error is mostly that of NH₃ and two alkanes, which it binds too weakly or not at all. In rev-vdW-DF2, 7 differences between them of over 0.2 eV (0.61 on average) were 25% off, and 100% had the right sign. So rev-vdW-DF2 missed our pass mark (0.2 eV and 25%, with differences under 50% off and 85% right in sign). Trends between faces are barely tested. No measured case had a halogen, a precursor or a large ligand, or was on Mo or a compound.", "In all 26 whole reactions that were checked against tabulated enthalpies (of metal halides, carbonyls and RuO₄), all four methods put the way from the gaseous precursor to the film too far uphill, by a mean 1.6 to 1.9 eV a molecule (47% to 57% of the mean size). Their spread doesn't show this error, and how it's shared among the steps is unknown.", "A random 75 early fragments were searched again, about three times as hard and from another seed. In rev-vdW-DF2 that found a state over 0.1 eV lower (3% of a mean formation energy) in 6 of them, by at most 0.8 eV. The larger ones among them had had about 50 to 65 starts on PET-MAD, where later ones have 112."], "first_starts_that_became_something_else_on_PET-MAD": {"AlClF* + CH3*": 2, "Al(CH3)F* + Cl*": 2}, "adsorption_energy_eV": {"reaction": "Al(CH3)ClF(g) → Al(CH3)ClF*", "rev-vdW-DF2": -1.8, "r²SCAN+rVV10": -1.99, "optB88-vdW": -1.81, "RPBE": -1.06, "range": "0.93 eV, 56% of their mean size (0.19 eV without RPBE)", "signs": "agree"}, "formation_energy_eV": {"reaction": "Al(solid) + CH4(g) + HCl(g) + HF(g) → Al(CH3)ClF* + 1.5 H2(g)", "rev-vdW-DF2": -3.6, "r²SCAN+rVV10": -3.77, "optB88-vdW": -3.87, "RPBE": -2.72, "range": "1.15 eV, 33% of their mean size (0.27 eV without RPBE)", "signs": "agree"}, "desorption": {"about": "Whole, by detailed balance with an ideal gas, assuming that every collision sticks with no barrier, on 15 sites a nm². It may react sooner. The adsorbate's atoms vibrate harmonically on a rigid slab, with imaginary modes and those under 50 cm⁻¹ raised to that, which understates the entropy of what is loosely bound.", "°C": [200, 300, 400], "rev-vdW-DF2_zero_point_change_on_adsorbing_eV": -0.0, "free_energy_of_adsorption_at_10_Pa_eV": {"rev-vdW-DF2": [-0.47, -0.21, 0.06], "r²SCAN+rVV10": [-0.66, -0.39, -0.12], "optB88-vdW": [-0.48, -0.21, 0.05], "RPBE": [0.27, 0.53, 0.8]}, "log10_rate_constant_per_s": {"rev-vdW-DF2": [-1.1, 2.1, 4.3], "r²SCAN+rVV10": [-3.1, 0.5, 2.9], "optB88-vdW": [-1.2, 2.0, 4.2], "RPBE": [6.8, 8.6, 9.8], "range": [9.9, 8.1, 6.9], "range_without_RPBE": [2.0, 1.6, 1.4]}}, "in_rev-vdW-DF2": {"bonded": "Al to 4 Al and 1 Ti; Cl to 1 Al; F to 1 Al", "bonds_to_the_slab_Å": {"Al1–Ti(s)": [2.83], "Al1–Al(s)": [2.86, 2.97, 2.99, 3.07], "Cl6–Al(s)": [2.36], "F7–Al(s)": [1.87]}, "own_bonds_Å": {"Al1–C2": 1.97, "C2–H3": 1.1, "C2–H4": 1.1, "C2–H5": 1.1, "Al1–Cl6": 2.4, "Al1–F7": 1.88}, "bader_charge_e": -1.04, "bader_charges_e": {"Al1": 1.53, "C2": -0.7, "H3": -0.02, "H4": -0.01, "H5": 0.01, "Cl6": -0.87, "F7": -0.97}, "work_function_eV": {"clean": 4.3, "with_it": 4.57}, "d_band_centre_of_the_bonded_atoms_when_clean_eV": 1.23, "largest_move_of_a_slab_atom_Å": 0.14, "wavenumbers_cm-1": "55 68 79 91 122 157 165 173 203 280 340 419 612 637 646 1177 1388 1394 2920 2995 2997", "poses_and_their_eV_above_it_on_the_structures_mesh": [["Al to 4 Al and 1 Ti; Cl to 1 Al; F to 1 Al", 0.0], ["Al to 3 Al and 1 Ti; Cl to 1 Al; F to 1 Al", 0.11], ["Al to 4 Al and 1 Ti; C to 1 Al; F to 1 Al", 0.34], ["Al to 3 Al and 1 Ti; C to 1 Al; F to 1 Al", 0.41]], "structure_Å": "Al1 0.00 0.00 1.55; C2 -1.33 0.09 3.00; H3 -2.11 0.85 2.84; H4 -1.84 -0.88 3.14; H5 -0.82 0.33 3.95; Cl6 1.42 -1.72 2.42; F7 1.19 1.42 1.88; Ti(s) -0.04 -0.08 -1.27; Al(s) -1.40 -2.21 -0.06; Al(s) 1.38 2.06 0.13; Al(s) 1.37 -2.21 0.11; Al(s) -1.41 2.07 -0.09"}, "run_times": ["a search for a fragment's poses with the learned potential PET-MAD (91 atoms): 459 s on 16 vCPUs (AMD EPYC).", "relaxations with a learned potential, and not DFT (91 atoms): 21 s on one shared H100.", "rev-vdW-DF2 relaxation of a slab, 6 runs (84 to 91 atoms): 22 to 191 s each on 16 vCPUs (AMD EPYC, Intel Xeon).", "rev-vdW-DF2 single point on a slab, with a search for lower electronic states, 3 runs (84 to 91 atoms): 16 to 228 s each on 16 vCPUs (AMD EPYC).", "r²SCAN+rVV10 single point on a slab, with a search for lower electronic states, 2 runs (84 to 91 atoms): 87 to 134 s each on 16 vCPUs (AMD EPYC).", "optB88-vdW single point on a slab, with a search for lower electronic states, 2 runs (84 to 91 atoms): 23 to 66 s each on 16 vCPUs (AMD EPYC, Intel Xeon).", "RPBE single point on a slab, with a search for lower electronic states, 2 runs (84 to 91 atoms): 21 to 33 s each on 16 vCPUs (AMD EPYC).", "rev-vdW-DF2 force constants of an adsorbate by finite differences in the DFT code, 2 runs (91 atoms): 251 to 494 s each on 16 vCPUs (AMD EPYC, Intel Xeon)."]}